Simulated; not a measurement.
{"formula": "GaSiPS", "space_group": "P3m1", "property": "relaxed structure and formation energy", "method": {"name": "r²SCAN+rVV10", "program": "dft", "known_error": "On layered crystals in our tests, it missed measured formation enthalpies by 0.08 eV per atom and volumes by 1.9% on average. Its competing phases and elements may have used one too. Put on one zero, their energies agreed within 0.13 meV per atom in nine of ten, but about one magnetic run in fifty ended in another state."}, "notes": ["The hull is built from a list of measured and predicted phases of these elements, in the same method. Most of those were relaxed by a learned potential and then loosely by DFT, which in a few left the potential's cell as it was.", "Our list of phases has no other structure of this formula, so none was compared.", "The gap in r²SCAN+rVV10 is typically 20 to 30% too narrow, by our tests."], "values": {"formation_energy_eV_per_atom": -0.454, "energy_above_hull_meV_per_atom": 86, "cohesive_energy_eV_per_atom": 4.07, "band_gap_eV": 1.22, "gap_is_direct": false, "least_direct_gap_eV": 2.3, "density_g_per_cm3": 3.14, "volume_Å3_per_atom": 21.24, "magnetic_order": "none", "dimensions_of_bonding": 2, "is_polar": true, "nearest_neighbours_Å": {"Si–P": 2.28, "Ga–S": 2.32}, "neighbours": {"Ga": "3 S at 2.32 Å and 1 Si at 2.39 Å [GaS₃Si tetrahedron, angles 100 to 118°]", "Si": "3 P at 2.28 Å and 1 Ga at 2.39 Å [SiP₃, with angles of 103°]", "P": "3 Si at 2.28 Å", "S": "3 Ga at 2.32 Å"}, "shortest_distances_of_other_pairs_Å": {"Ga–Ga": 3.56, "Si–Si": 3.56}, "lowest_mixture_of_other_formulas": [{"formula": "GaP", "space_group": "F-43m", "share_of_atoms": 0.5, "formation_energy_eV_per_atom": -0.515, "structure_is_from": "the Materials Project"}, {"formula": "SiS2", "space_group": "P2_1/c", "share_of_atoms": 0.375, "formation_energy_eV_per_atom": -0.753, "structure_is_from": "the Materials Project"}, {"formula": "Si", "share_of_atoms": 0.125}], "energy_above_that_mixture_meV_per_atom": 86}, "structure": {"cell": {"a": 3.557, "c": 7.755}, "sites": [["Ga", "1a", 0, 0, 0], ["Si", "1a", 0, 0, 0.3084], ["P", "1b", "1/3", "2/3", 0.4357], ["S", "1c", "2/3", "1/3", 0.8618]], "relaxed_in": "r²SCAN+rVV10", "before_relaxation": {"source": "a calculated one from the Alexandria database", "space_group": "P3m1", "cell": {"a": 3.583, "c": 8.743}, "sites": [["Ga", "1a", 0, 0, 0], ["Si", "1a", 0, 0, 0.2761], ["P", "1b", "1/3", "2/3", 0.3902], ["S", "1c", "2/3", "1/3", 0.8749]]}}, "notes_on_the_results": {"notes": ["DFT reaches this structure both by itself and after a learned potential has taken the relaxation's first steps. No distortion of lower symmetry was looked for, except any that an order of spins or orbitals brings, so the crystal may be unstable against one.", "Through its 3 S, Ga shares corners with 6 Ga (Ga–S–Ga 100°). Through its 3 P, Si shares corners with 6 Si (Si–P–Si 103°).", "The strongest bonds, judged by their lengths, form layers, and the shortest contact between those is P–S at 3.89 Å.", "The formation energy is relative to α-Ga, diamond Si, black P (measured enthalpies usually start from red P or else from white P, which lies higher) and orthorhombic S₈.", "The SiS₂ in the mixture lies 7 meV per atom below a measured form, which is in space group Ibam (COD 1010272).", "No moments survive from a start with parallel spins.", "The band gap is indirect, from A to L. The least direct gap lies at A."]}, "run_times": {"relaxation_and_ground_state": ["The learned potential PET-MAD, first guess at the structure, which DFT may not use (4 atoms): 18 s on 4 vCPUs (AMD EPYC).", "r²SCAN+rVV10 single point, 2 runs (4 atoms, 144 k-points, spin-polarised): 7 to 9 s each on 4 vCPUs (AMD EPYC).", "r²SCAN+rVV10 relaxation, 4 runs (4 atoms): from 6 s (72 k-points, 2 steps) to 15 s (540 k-points, 2 steps) on 4 vCPUs (AMD EPYC), summing to 44 s.", "r²SCAN+rVV10 single point with band energies, 3 runs (4 atoms, 144 k-points): from 9 s (bands at 102 k-points) to 12 s (bands at 34 k-points) on 4 vCPUs (AMD EPYC), summing to 30 s.", "Together these used 7.2 vCPU-minutes."]}}